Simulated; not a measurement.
{"material": "amorphous SiO₂/largely crystalline HfO₂ with an oxide layer of 50% Ba and 50% Rb", "family": "dipole layers between amorphous silica and largely crystalline hafnia", "design": {"dopant": "Ba", "codopant": "Rb", "share": 50}, "added_cations_1e14_per_cm2": {"Ba": 3.63, "Rb": 3.63}, "method": "Learned potentials made this structure. NEP89 quenched the two films, and PET-MAD relaxed them, and then, with every mass set to 25 u, melted the middle of the stack at 5000 K, held it at 3200 K for 4.5 ps, cooled it to 1400 K in 9 ps and then to 100 K, and relaxed it. r²SCAN at 500 eV (PAW, Γ point, dipole correction) then relaxed it for up to 12 steps, towards 0.12 eV/Å. Atoms tagged 0 stayed where the potentials put them, and those tagged 2 moved as one body. The undoped stacks' and crystalline oxides' values were calculated beforehand in the DFT code, with the same PAW files. A threshold shift is the vacuum step of a blank, which is the same stack with a layer of HfO₂, less this stack's.", "check_against_measurements": "This method missed its check: for six elements, differences between mean shifts were 0.32 V off, where 0.25 was allowed and predicting no change gives 0.44. That supports a large change's direction, and not its size. The other quantities are unchecked. No measured shift was compared for Ba. No measured shift was compared for Rb.", "limits": "There is no silicon channel, gate metal or fixed charge, and the layer was put at the interface by hand. The potentials have no explicit long-range electrostatics. PET-MAD's energies favour large dipoles more than r²SCAN's do, so it probably exaggerates differences between layers. The slab's free faces can set its gap. The melt's height is fixed by an assumed volume for each oxide, which the added thickness mostly repeats.", "note": "This is one small glass. Its step scatters from glass to glass by 0.6 to 1.2 V, depending on the layer, so only the mean of many is a prediction. A state's shares are as the DFT code divides it among the atoms, and another division would give other shares.", "zero_of_the_shifts": "The blank only adds HfO₂ to HfO₂, which should shift nothing, yet its vacuum step lies 0.26 ± 0.05 V from that of the stack with no layer, for an unknown cause. So the zero of these shifts is unsure by about that much, and those from the blank were mostly more negative than the measured ones.", "threshold_shift_of_all_cells_V": {"mean": -1.64, "standard_error": 0.106, "cells": 126, "mean_from_the_stack_with_no_layer": -1.378}, "r2SCAN": {"vacuum_step_hafnia_less_silica_eV": -1.151, "slab_gap_eV": 4.106, "highest_filled_state_shares": {"O": 0.95, "Si": 0.0, "Hf": 0.04, "Rb": 0.0, "Ba": 0.01}, "lowest_empty_state_shares": {"O": 0.39, "Si": 0.0, "Hf": 0.57, "Rb": 0.01, "Ba": 0.03}, "threshold_shift_V": -0.777, "largest_force_left_eV_per_angstrom": 0.115, "dopants": {"Ba": {"effective_coordination_number": 5.86, "oxygen_bond_angstrom": 2.661, "share_of_its_oxygens_on_Si": 0.17, "share_of_its_oxygens_on_Hf": 0.83}, "Rb": {"effective_coordination_number": 6.78, "oxygen_bond_angstrom": 3.113, "share_of_its_oxygens_on_Si": 0.54, "share_of_its_oxygens_on_Hf": 0.46}}, "Si_O_Si_bridges": 46, "oxygens_on_one_Si": 4, "O_O_bonds": 0}, "structure_from_the_learned_potentials": {"cell_angstrom": [10.5, 10.5, 30.0], "elements": "O O O O Si O O Si Si Si O O Si O O O O Si Si O O O O O Si Si O Si O O O O O Si Si Si O Si Si Si Si O O O O O O Si O O O O O O O O O O Si Si Si O O Si O O Si O O O Si O O O O O Hf O O Hf O O O O Hf O O O O O O O Hf O Hf O Hf O O Hf O O Hf Hf Hf Hf O Hf Hf O O Hf O O Hf O O O O O O Hf Hf O Hf O O O O O Hf Hf Hf O O Hf O Hf O O Hf O O O O O O Rb Ba O Ba Rb Rb Ba O O Rb Ba", "tags": "10110100000110001001000101100101011111111000110110010101111011101001000121111222212212211111221112221112111221121212212121112112121222221221122211111111111111", "positions_angstrom": [[1.611, 6.166, 10.867], [8.428, 9.501, 7.6], [1.365, 2.564, 9.674], [10.061, 2.034, 11.434], [6.46, 1.243, 6.124], [8.881, 8.442, 12.267], [7.334, 5.438, 5.841], [0.918, 10.482, 6.638], [5.293, 10.36, 8.369], [8.407, 6.592, 6.299], [3.147, 2.494, 6.207], [8.315, 4.878, 12.531], [7.665, 8.225, 11.33], [2.041, 4.934, 6.177], [6.105, 4.55, 8.091], [6.341, 0.931, 7.716], [5.056, 10.115, 9.956], [0.314, 2.493, 8.451], [7.405, 8.448, 8.296], [1.824, 9.69, 10.439], [0.814, 1.424, 7.361], [8.409, 8.034, 5.469], [5.873, 8.886, 7.907], [4.688, 5.165, 10.332], [0.693, 5.272, 7.045], [4.923, 9.142, 11.25], [6.32, 3.104, 12.346], [3.574, 0.929, 6.252], [9.287, 2.164, 8.844], [5.363, 2.731, 9.867], [3.861, 0.274, 7.728], [3.839, 9.903, 12.187], [2.281, 0.068, 5.74], [0.559, 9.395, 9.449], [1.713, 5.425, 12.317], [8.318, 5.309, 10.934], [7.424, 6.642, 10.883], [0.49, 6.425, 9.748], [9.154, 1.319, 10.233], [6.824, 4.475, 13.171], [2.22, 10.203, 11.959], [7.872, 6.982, 7.791], [10.147, 10.115, 5.69], [5.003, 0.852, 5.454], [6.328, 8.941, 12.033], [10.462, 7.936, 9.759], [0.218, 3.897, 7.71], [6.707, 2.776, 10.789], [2.144, 1.36, 11.912], [9.927, 5.966, 6.274], [1.153, 6.205, 8.273], [4.426, 7.571, 11.172], [7.592, 0.254, 5.464], [1.453, 9.674, 13.213], [3.555, 4.084, 8.218], [7.589, 4.029, 10.255], [3.323, 5.596, 12.614], [5.782, 5.688, 12.745], [1.152, 2.447, 11.266], [6.264, 4.364, 6.459], [4.584, 6.029, 11.676], [9.893, 10.432, 9.912], [9.744, 5.459, 10.192], [4.898, 4.13, 9.131], [7.603, 1.411, 10.706], [6.743, 2.852, 6.009], [3.355, 4.049, 6.592], [1.457, 3.798, 12.08], [0.94, 9.397, 7.842], [4.732, 4.597, 5.904], [8.635, 9.6, 5.991], [7.604, 8.84, 9.832], [4.545, 9.51, 22.731], [7.64, 8.015, 17.087], [3.094, 7.981, 20.928], [3.561, 3.698, 20.9], [1.249, 2.989, 17.095], [7.314, 0.763, 24.49], [2.016, 9.508, 22.524], [0.774, 2.51, 24.113], [7.313, 7.766, 24.502], [5.358, 2.127, 18.764], [7.313, 4.258, 24.496], [4.87, 4.264, 24.539], [1.859, 10.122, 16.621], [4.87, 7.758, 24.542], [4.549, 2.512, 22.726], [8.911, 4.583, 20.913], [3.866, 0.278, 16.574], [1.583, 5.985, 18.775], [0.737, 3.818, 19.982], [1.924, 4.633, 16.22], [6.018, 2.51, 24.119], [9.792, 9.509, 22.733], [2.043, 2.365, 20.401], [6.535, 5.796, 18.373], [4.176, 0.551, 18.494], [4.872, 0.762, 24.542], [7.265, 6.018, 22.541], [6.017, 9.51, 24.122], [9.119, 6.194, 18.985], [0.834, 0.738, 20.53], [9.502, 8.275, 18.125], [0.768, 6.01, 24.115], [5.517, 2.484, 20.704], [1.696, 9.304, 20.395], [2.481, 2.105, 18.428], [3.43, 7.76, 23.01], [6.013, 6.011, 24.122], [2.446, 9.782, 18.576], [6.976, 4.189, 14.705], [8.678, 7.762, 23.024], [8.49, 9.778, 19.148], [7.263, 9.512, 22.537], [7.415, 5.926, 20.28], [4.547, 6.012, 22.722], [10.126, 4.264, 24.544], [10.438, 6.952, 16.768], [2.067, 7.763, 24.488], [10.423, 9.716, 17.11], [9.794, 6.014, 22.729], [0.118, 5.765, 20.188], [7.036, 9.389, 20.383], [3.692, 0.943, 20.738], [3.433, 4.261, 23.007], [6.018, 7.587, 20.014], [1.391, 1.504, 15.839], [2.02, 2.513, 22.524], [8.323, 7.741, 20.992], [2.067, 4.257, 24.482], [5.849, 7.633, 17.957], [3.435, 0.76, 23.008], [8.681, 4.262, 23.022], [10.127, 0.762, 24.542], [9.796, 2.514, 22.73], [0.772, 9.508, 24.114], [0.301, 8.025, 19.844], [8.684, 0.761, 23.019], [2.067, 0.758, 24.478], [6.228, 4.286, 20.575], [1.915, 6.526, 16.893], [2.017, 6.017, 22.529], [10.124, 7.758, 24.546], [7.269, 2.516, 22.535], [6.85, 0.889, 20.708], [0.813, 5.907, 13.502], [5.641, 9.65, 18.665], [9.968, 3.16, 14.051], [3.951, 5.839, 19.796], [2.086, 8.334, 15.858], [8.338, 5.175, 16.661], [7.407, 0.478, 16.772], [4.364, 8.101, 14.422], [10.301, 8.123, 14.202], [4.057, 7.012, 17.282], [9.822, 3.06, 17.343], [3.754, 2.374, 14.154], [9.12, 2.092, 19.669]]}, "structure_after_r2SCAN": {"cell_angstrom": [10.5, 10.5, 30.0], "elements": "O O O O Si O O Si Si Si O O Si O O O O Si Si O O O O O Si Si O Si O O O O O Si Si Si O Si Si Si Si O O O O O O Si O O O O O O O O O O Si Si Si O O Si O O Si O O O Si O O O O O Hf O O Hf O O O O Hf O O O O O O O Hf O Hf O Hf O O Hf O O Hf Hf Hf Hf O Hf Hf O O Hf O O Hf O O O O O O Hf Hf O Hf O O O O O Hf Hf Hf O O Hf O Hf O O Hf O O O O O O Rb Ba O Ba Rb Rb Ba O O Rb Ba", "tags": "10110100000110001001000101100101011111111000110110010101111011101001000121111222212212211111221112221112111221121212212121112112121222221221122211111111111111", "positions_angstrom": [[1.603, 6.164, 10.859], [8.428, 9.501, 7.6], [1.364, 2.545, 9.676], [10.049, 2.058, 11.438], [6.46, 1.243, 6.124], [8.848, 8.39, 12.276], [7.334, 5.438, 5.841], [0.918, 10.482, 6.638], [5.293, 10.36, 8.369], [8.407, 6.592, 6.299], [3.147, 2.494, 6.207], [8.301, 4.918, 12.502], [7.645, 8.208, 11.315], [2.041, 4.934, 6.177], [6.105, 4.55, 8.091], [6.341, 0.931, 7.716], [5.054, 10.126, 9.953], [0.314, 2.493, 8.451], [7.405, 8.448, 8.296], [1.842, 9.684, 10.423], [0.814, 1.424, 7.361], [8.409, 8.034, 5.469], [5.873, 8.886, 7.907], [4.683, 5.17, 10.325], [0.693, 5.272, 7.045], [4.912, 9.143, 11.238], [6.319, 3.147, 12.329], [3.574, 0.929, 6.252], [9.287, 2.164, 8.844], [5.363, 2.732, 9.861], [3.861, 0.274, 7.728], [3.844, 9.914, 12.178], [2.281, 0.068, 5.74], [0.563, 9.4, 9.453], [1.718, 5.416, 12.302], [8.308, 5.318, 10.901], [7.4, 6.64, 10.812], [0.485, 6.431, 9.743], [9.153, 1.326, 10.239], [6.818, 4.518, 13.151], [2.22, 10.181, 11.953], [7.872, 6.982, 7.791], [10.147, 10.115, 5.69], [5.003, 0.852, 5.454], [6.313, 8.925, 12.018], [10.461, 7.943, 9.759], [0.218, 3.897, 7.71], [6.711, 2.785, 10.782], [2.106, 1.332, 11.932], [9.927, 5.966, 6.274], [1.153, 6.205, 8.273], [4.401, 7.582, 11.141], [7.592, 0.254, 5.464], [1.466, 9.586, 13.187], [3.555, 4.084, 8.218], [7.603, 4.021, 10.233], [3.32, 5.612, 12.603], [5.782, 5.734, 12.727], [1.149, 2.436, 11.269], [6.264, 4.364, 6.459], [4.576, 6.047, 11.66], [9.905, 10.442, 9.924], [9.739, 5.465, 10.168], [4.898, 4.13, 9.131], [7.601, 1.413, 10.711], [6.743, 2.852, 6.009], [3.355, 4.049, 6.592], [1.488, 3.79, 12.061], [0.94, 9.397, 7.842], [4.732, 4.597, 5.904], [8.635, 9.6, 5.991], [7.612, 8.855, 9.827], [4.386, 9.45, 22.788], [7.558, 7.98, 17.144], [2.971, 7.935, 20.979], [3.444, 3.642, 20.959], [1.161, 2.974, 17.157], [7.155, 0.703, 24.547], [1.857, 9.448, 22.582], [0.615, 2.45, 24.17], [7.155, 7.706, 24.559], [5.256, 2.076, 18.85], [7.155, 4.199, 24.554], [4.712, 4.204, 24.596], [1.771, 10.114, 16.689], [4.712, 7.698, 24.599], [4.391, 2.452, 22.783], [8.804, 4.538, 20.954], [3.786, 0.256, 16.635], [1.486, 5.958, 18.835], [0.64, 3.775, 20.007], [1.837, 4.622, 16.278], [5.86, 2.45, 24.176], [9.634, 9.449, 22.79], [1.926, 2.316, 20.449], [6.446, 5.748, 18.411], [4.091, 0.496, 18.556], [4.713, 0.702, 24.599], [7.106, 5.959, 22.598], [5.859, 9.45, 24.18], [9.041, 6.161, 19.03], [0.706, 0.699, 20.572], [9.417, 8.244, 18.18], [0.61, 5.95, 24.172], [5.411, 2.439, 20.786], [1.593, 9.278, 20.45], [2.376, 2.05, 18.479], [3.272, 7.7, 23.067], [5.855, 5.951, 24.18], [2.353, 9.744, 18.632], [6.967, 4.225, 14.684], [8.519, 7.702, 23.081], [8.4, 9.733, 19.206], [7.105, 9.452, 22.594], [7.309, 5.874, 20.318], [4.389, 5.952, 22.78], [9.967, 4.204, 24.601], [10.363, 6.934, 16.805], [1.908, 7.703, 24.546], [10.329, 9.701, 17.168], [9.635, 5.954, 22.786], [0.018, 5.728, 20.249], [6.937, 9.341, 20.427], [3.558, 0.88, 20.798], [3.275, 4.201, 23.064], [5.91, 7.525, 20.06], [1.324, 1.509, 15.882], [1.862, 2.453, 22.582], [8.212, 7.681, 21.037], [1.908, 4.197, 24.539], [5.762, 7.587, 18.006], [3.277, 0.7, 23.065], [8.523, 4.202, 23.079], [9.968, 0.702, 24.599], [9.638, 2.454, 22.787], [0.614, 9.448, 24.171], [0.208, 7.994, 19.895], [8.525, 0.702, 23.076], [1.908, 0.698, 24.535], [6.121, 4.234, 20.642], [1.841, 6.51, 16.969], [1.859, 5.957, 22.586], [9.966, 7.698, 24.603], [7.11, 2.456, 22.592], [6.782, 0.837, 20.771], [0.798, 5.878, 13.481], [5.57, 9.605, 18.727], [9.985, 3.253, 14.081], [3.845, 5.794, 19.876], [2.001, 8.331, 15.918], [8.287, 5.183, 16.692], [7.412, 0.44, 16.769], [4.224, 8.122, 14.43], [10.292, 8.081, 14.22], [3.966, 6.99, 17.334], [9.729, 3.032, 17.365], [3.721, 2.465, 14.293], [9.014, 2.048, 19.706]]}, "run_times": ["melt and quench of 2 cells with the learned potential PET-MAD, 64 runs (158 atoms): 2,030 to 7,822 s each on 4 vCPUs (AMD EPYC, Intel Xeon).", "r²SCAN relaxation, 126 runs (158 atoms): 132 to 1,208 s each on 16 vCPUs (AMD EPYC, Intel Xeon).", "HSE06 single point, 4 runs (158 atoms): 403 to 913 s each on 16 vCPUs (AMD EPYC, Intel Xeon)."]}